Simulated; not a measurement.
{"formula": "ZnAsF5", "space_group": "C2/c", "property": "point defect", "of": {"defect": "Zn vacancy"}, "method": {"name": "r²SCAN supercell at one k-point, searched from several starting structures in PBEsol, corrected for its size, and set against HSE06's band edges", "program": "VASP 6.6.1, with our DFT code for the band edges and the permittivity, and pydefect 0.10.1 for the correction"}, "notes": ["Charges from +2 to −2 were calculated, in a supercell of 70 atoms whose images lie 9.5 Å apart. There, at one mean-value k-point, away from Γ, VASP relaxed 24 defect structures with PBEsol, and then, with r²SCAN, the best at each charge that the defect held. A relaxation stops, often at its first step in the second functional, once it is predicted to gain under 4 meV more in the first or 8 meV in the second, and that gain is counted. One that runs out of steps may have up to 50 meV left. The size correction (after Kumagai and Oba) uses a static permittivity of 8 to 22 by axis.", "The remaining notes are on the crystal's structure and ground state.", "The gap of a halide in r²SCAN is typically 25 to 35% too narrow, by our tests."], "caution": "Some of these results are doubtful; see the notes after them.", "values": {"stable_charges": null, "transition_levels": null, "formation_energy_with_fermi_level_at_valence_band_top_eV": null, "formation_energy_with_fermi_level_in_mid_gap_eV": null}, "structure": {"cell": {"a": 7.144, "b": 7.391, "c": 7.218, "beta": 102.6}, "sites": [["Zn", "4a", 0, 0, 0], ["As", "4e", 0, 0.441, 0.25], ["F", "4e", 0, 0.9152, 0.25], ["F", "8f", 0.1027, 0.2704, 0.1307], ["F", "8f", 0.2216, 0.4242, 0.4632]], "relaxed_in": "r²SCAN", "starting_structure": "a calculated one from the Alexandria database"}, "ground_state": {"method": "r²SCAN", "program": "our DFT code", "energy_above_hull_meV_per_atom": 96, "magnetic_order": "none"}, "notes_on_the_results": {"notes": ["The band edges are HSE06's, by our DFT code, 6.5 eV apart. Aligned by the mean electrostatic potential, HSE06's valence-band top lies 0.81 eV below r²SCAN's, and its conduction-band bottom 0.47 eV above r²SCAN's, whose gap is 5.25 eV with the supercell's settings. Unless it is said below, a deep level stays put while those edges move, so its depth changes by that edge's shift.", "The defect's levels aren't settled, since at a charge of +2, +1, 0 and −1 the whole cell rearranged.", "The study goes on without counting those runs of the defect, so none of the numbers below is settled. That leaves no calculated state at a charge of +2 and +1, though one there may be stable. It may lie far lower, so any formation energy below may be far too high, and any charge beyond those that were calculated is a guess. As the Fermi level rises through the gap, the defect's charge goes from 0 to −1, then −2. (0/−1) isn't settled: at a charge of 0, a state that holds its hole may be missing. (−1/−2) lies 2.74 eV above the valence-band top and 3.80 eV below the conduction-band bottom: its hole traps itself on and around one As (one with 4 F neighbours). That comes from the closed shell's own orbital, counted from the band edge, which avoids the self-interaction that spreads such a carrier. This level moves with that edge, so HSE06's shift is no part of its depth. In our tests a carrier that spreads this far over its neighbours came out 0.2 to 0.3 eV too deep in a cell of the usual size. It isn't known whether the defect can turn positive.", "At a charge of −2, its 6 nearest F (at first 1.91 to 2.26 Å away) move by 0.1 to 0.5 Å outwards. At a charge of −1 the defect has the trapped hole. 38% of its orbital is on one As, with 49% in all on four F nearby. The As's 4 bonds to F, of 1.80 to 1.98 Å, change by between −0.09 and +0.07 Å. A bond forms between one As and one F, which close from 2.93 to 1.76 Å.", "Formation energy, not settled: 0.54 eV with the Fermi level in mid-gap (4.12 eV or less at the valence-band top and −6.00 eV at the conduction-band bottom), under the conditions of growth that favour the defect most, with a chemical potential, counted from the element at 0 K, of −3.24 eV for Zn, in equilibrium with solid AsF₃ from the Materials Project, solid ZnF₂ from the Materials Project and solid Zn(AsF₆)₂ (structure by analogy). Under the conditions that favour it least, it costs 1.52 eV more. Where the energy is below zero, the defect would form until it had moved the Fermi level. These energies put the crystal 96 meV per atom above its competing phases of other formulas, so it is taken as level with them, which narrows the chemical potentials' range or fixes them.", "At a charge of −1 the defect can capture an electron from the conduction-band bottom, which frees 3.80 eV. Its luminescence isn't settled, since its levels aren't, so these numbers are only for information. The atoms then rearrange, by 11.0 amu^½ Å in mass-weighted distance, and give 2.36 eV to phonons, so the emission peaks at 1.44 eV. Of that relaxation, 0.55 eV is the correction for the cell's size, mostly for the ions' polarisation beyond it. The motion and its forces are only those within the cell. An atom moves by 1.5 Å or more, so that distance is too long if a like site lies nearer. By the forces that set off that motion, the phonons' mean energy is 53 meV, and so the Huang–Rhys factor is 44. That makes the band 0.83 eV wide at half its height in the cold, and 0.95 eV at 300 K. The two states' parabolas cross 0.22 eV up, which is the classical barrier to capture without light. Any error in HSE06's gap passes into these energies.", "At a charge of +2, +1, 0 and −1 at least one starting structure didn't settle, or rearranged the whole cell, and is left out. At a charge of 0 or above, the vacancy's holes can bond the anions around it in many ways. So further starting structures brought those anions together, or moved one towards the empty site. The most promising new structures, if any, were also relaxed in r²SCAN, and count where it finds them clearly lower. A still lower one isn't ruled out.", "These further numbers aren't settled. States at a charge of +2, +1, 0 and −1 aren't counted, since the whole cell rearranged. If they are counted, then by r²SCAN's own states, at +2, +1, 0, −1 and −2, without the trapped one, (+2/0) lies 1.36 eV above the valence-band top, (0/−2) lies 3.21 eV below the conduction-band bottom, the metastable (0/−1) lies 1.92 eV below the conduction-band bottom, the uncounted state at a charge of +1 misses being stable by 4.65 eV and the uncounted state at a charge of −1 misses being stable by 1.29 eV. The formation energy in mid-gap is then 0.42 eV, under the conditions of growth that favour the defect most.", "The remaining notes are on the crystal's structure and ground state.", "The crystal's relaxation moved far from the starting structure."], "on_the_method": {"known_error": "This sort of defect wasn't checked systematically, but donors' levels deeper than 0.1 eV were 0.4 eV from measured ones on average, and anion vacancies' 0.6 eV; formation energies were 0.5 eV off for Schottky and Frenkel pairs, nearly all in halides, and a like calculation of neutral oxygen vacancies was 0.8 eV off."}}, "run_times": {"this_property": ["Our DFT code, r²SCAN single point (14 atoms, 50 k-points): 13 s on 4 vCPUs (Intel Xeon).", "Our DFT code, r²SCAN single point (14 atoms, 240 k-points): 5 s on 16 vCPUs (AMD EPYC).", "Our DFT code, HSE06 single point with band energies (14 atoms, 45 k-points, bands at 6 k-points): 44 s on 16 vCPUs (AMD EPYC).", "Our DFT code, r²SCAN single point with band energies (14 atoms, 96 k-points, bands at 4 k-points): 29 s on 4 vCPUs (Intel Xeon).", "Our DFT code, r²SCAN DFPT Γ-point phonons, permittivity and Born charges with their ground state (14 atoms, 50 k-points, further k-points of its own for the field's response): 20 s on 16 vCPUs (AMD EPYC).", "pydefect, finite-size charge corrections, 23 runs: 2 to 4 s each on 4 vCPUs (AMD EPYC), summing to 63 s.", "Its runs, timed or not, include those on the perfect crystal, and any on an element, but not those behind its hull of competing phases."]}}